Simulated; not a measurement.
{"formula": "ZnGeO3", "space_group": "Amm2", "property": "piezoelectric response", "method": {"name": "r²SCAN, from the Berry phases and stresses of strained cells, the Born charges and the vibrations at Γ, at 0 K", "program": "our DFT code", "known_error": "In our tests of r²SCAN on three crystals like wurtzite, d₃₃ was 2 to 20% from the measured one, and a soft crystal's coefficients, or those whose electrons' and atoms' parts largely cancel, can be much further off."}, "notes": ["The coefficients are the independent ones of one domain, in Voigt's notation, with x along a and y in the plane of a and b. e is for a held strain, and d for a free crystal. Both change sign in the inverted crystal.", "The remaining notes are on the crystal's structure and ground state.", "The gap of an oxide of Zn, Cd, In or tetravalent Sn in r²SCAN is often half the real one."], "values": {"largest_longitudinal_e_C_per_m2": 0.31, "largest_longitudinal_d_pC_per_N": 3.0, "largest_shear_d_pC_per_N": 3.9, "size_of_hydrostatic_d_pC_per_N": 3.4, "largest_longitudinal_g_mV_m_per_N": 58.1, "largest_thickness_coupling_k2_percent": 2.0, "largest_shear_thickness_coupling_k2_percent": 1.1, "largest_clamped_film_e31f_C_per_m2": 0.26, "largest_harvesting_figure_GPa": 1.2, "e_C_per_m2": {"e15": -0.14, "e24": 0.07, "e31": 0.16, "e32": 0.36, "e33": 0.31}, "d_pC_per_N": {"d15": -3.5, "d24": 3.9, "d31": -0.4, "d32": 0.8, "d33": 3.0}, "elastic_constants_GPa": {"C11": 281, "C12": 75.4, "C13": 67.5, "C22": 258, "C23": 65.4, "C33": 93.8, "C44": 17.7, "C55": 39.5, "C66": 32.1}}, "structure": {"cell": {"a": 3.005, "b": 5.567, "c": 8.483}, "sites": [["Zn", "2a", 0, 0, 0], ["Ge", "2b", 0.5, 0, 0.3674], ["O", "2a", 0, 0, 0.2485], ["O", "4e", 0.5, 0.2358, 0.9731]], "relaxed_in": "r²SCAN", "starting_structure": "a calculated one from the Alexandria database"}, "ground_state": {"method": "r²SCAN", "program": "our DFT code", "energy_above_hull_meV_per_atom": 87, "magnetic_order": "none"}, "repeats": [{"of": "piezoelectricity", "report": ["VASP relaxed the crystal again, and strained it with its atoms held, for the stress, the forces and the Berry phase in r²SCAN. Its vibrations at Γ and Born charges then give the atoms' shifts and what they add. The electronic permittivity, on which k² and g rest in part, is our DFT code's.", "Piezoelectric stress coefficients, with x along a and y in the plane of a and b: e₁₅ = −0.15, e₂₄ = 0.07, e₃₁ = 0.17, e₃₂ = 0.38 and e₃₃ = 0.33 C/m². Strain coefficients, for a free crystal: d₁₅ = −3.9, d₂₄ = 3.7, d₃₁ = −0.4, d₃₂ = 0.8 and d₃₃ = 3.2 pC/N. In the same axes, an inverted copy of the crystal has the opposite signs.", "Elastic constants, with the atoms free and no field: C₁₁ = 279, C₁₂ = 74.9, C₁₃ = 67.3, C₂₂ = 256, C₂₃ = 64.0, C₃₃ = 93.4, C₄₄ = 17.8, C₅₅ = 38.9 and C₆₆ = 31.7 GPa.", "The longitudinal e is largest in size along (x, y, z) = (0.00, 0.29, 0.96), at +0.33 C/m². Of that, −0.22 comes from the electrons with the atoms held, and +0.55 from the atoms' shifts, to which the vibration at 188 cm⁻¹ (65% Zn, 18% Ge and 17% O, by kinetic energy) gives +0.46.", "A plate's most nearly longitudinal thickness vibration has a coupling k² of up to 2.2%, with the plate's normal along c. Along it, the static permittivity with the cell held is 5.7, and the stiffness against stretching is 93 GPa. A shear thickness vibration's k² is up to 1.2%, with the normal along (x, y, z) = (0.41, 0.00, 0.91). Its motion is along (x, y, z) = (0.74, 0.00, −0.68), with an e of 0.16 C/m² in size and a stiffness at zero field of 42.0 GPa. The static permittivity along that normal is 5.9.", "In a film that its substrate holds in the plane, the transverse coefficient e₃₁,f, which is the charge on its faces for a stretch in the plane, is up to 0.28 C/m² in size, with the film's normal along (x, y, z) = (0.74, 0.00, 0.68). With that normal, e₃₁,f is +0.28 C/m² for a stretch along (x, y, z) = (−0.68, 0.00, 0.74), against +0.22 for one across that. Of the +0.28, −0.45 comes from the electrons with the atoms held, and +0.73 from the atoms' shifts, to which the vibration at 648 cm⁻¹ (87% O and 13% Ge, by kinetic energy) gives +0.54. The harvesting figure e₃₁,f²/ε is up to 1.4 GPa, with the normal along (x, y, z) = (0.73, 0.00, 0.69), where the film's relative permittivity is 6.3.", "In size, the largest longitudinal d is 3.2 pC/N, along c. The largest voltage coefficient g of a plate with electrodes on its faces, which is d over the free crystal's permittivity, both along its normal, is 62.4 mV m/N, along c. The largest shear coefficient of any cut is 3.9 pC/N in size, with the field along a, and the shear in a plane that contains the field. The hydrostatic coefficient, which is the polarisation that an equal pressure on all sides gives, is 3.6 pC/N in size. For a field along the polar axis, in whichever sense gives the larger result, the least of the three principal strain coefficients is −0.4 pC/N. That is no further from zero than its error of 0.8 pC/N, so its sign isn't settled.", "The repeat of the piezoelectricity took the electronic permittivity from our DFT code, so it doesn't test that."], "run_times": {"this_calculation": ["The learned potential PET-OMat, finite-difference Hessian to precondition DFT's relaxation (5 atoms): 11 s on 4 vCPUs (AMD EPYC).", "Our DFT code, r²SCAN DFPT Γ-point phonons, permittivity and Born charges with their ground state (5 atoms, 224 k-points, further k-points of its own for the field's response): 16 s on 16 vCPUs (AMD EPYC)."]}}], "notes_on_the_results": {"notes": ["The longitudinal e is largest in size along (x, y, z) = (0.00, 0.37, 0.93), at +0.31 C/m². Of that, −0.22 comes from the electrons with the atoms held, and +0.53 from the atoms' shifts, to which the vibration at 187 cm⁻¹ (65% Zn, 18% Ge and 17% O, by kinetic energy) gives +0.39.", "A plate's most nearly longitudinal thickness vibration has a coupling k² of up to 2.0%, with the plate's normal along c. Along it, the static permittivity with the cell held is 5.7, and the stiffness against stretching is 94 GPa. A shear thickness vibration's k² is up to 1.1%, with the normal along (x, y, z) = (0.41, 0.19, 0.89). Its motion is along (x, y, z) = (0.73, −0.22, −0.65), with an e of 0.15 C/m² in size and a stiffness at zero field of 42.6 GPa. The static permittivity along that normal is 6.0.", "In a film that its substrate holds in the plane, the transverse coefficient e₃₁,f, which is the charge on its faces for a stretch in the plane, is up to 0.26 C/m² in size, with the film's normal along (x, y, z) = (0.73, 0.00, 0.68). With that normal, e₃₁,f is +0.26 C/m² for a stretch along (x, y, z) = (−0.68, 0.00, 0.73), against +0.21 for one across that. Of the +0.26, −0.45 comes from the electrons with the atoms held, and +0.71 from the atoms' shifts, to which the vibration at 646 cm⁻¹ (87% O and 13% Ge, by kinetic energy) gives +0.53. The harvesting figure e₃₁,f²/ε is up to 1.2 GPa, with the normal along (x, y, z) = (0.73, 0.00, 0.69), where the film's relative permittivity is 6.3.", "In size, the largest longitudinal d is 3.0 pC/N, along c. The largest voltage coefficient g of a plate with electrodes on its faces, which is d over the free crystal's permittivity, both along its normal, is 58.1 mV m/N, along c. The largest shear coefficient of any cut is 3.9 pC/N in size, with the field along b, and the shear in a plane that contains the field. The hydrostatic coefficient, which is the polarisation that an equal pressure on all sides gives, is 3.4 pC/N in size. For a field along the polar axis, in whichever sense gives the larger result, the least of the three principal strain coefficients is −0.4 pC/N. That is no further from zero than its error of 0.8 pC/N, so its sign isn't settled.", "The remaining notes are on the crystal's structure and ground state.", "Another structure of this formula, one from the Materials Project in space group R-3, lies 71 meV per atom below the crystal."]}, "run_times": {"this_property": ["Our DFT code, r²SCAN DFPT Γ-point phonons, permittivity and Born charges with their ground state (5 atoms, 224 k-points, further k-points of its own for the field's response): 16 s on 16 vCPUs (AMD EPYC).", "Our DFT code, r²SCAN single point with Berry-phase polarisation, 7 runs (5 atoms, 200 k-points): 5 to 7 s each on 4 vCPUs (AMD EPYC), summing to 43 s.", "Together these used 7.1 vCPU-minutes."]}}